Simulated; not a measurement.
{"formula": "YPdCu2Ga4", "space_group": "R-3m", "property": "plasma frequency and Fermi velocity", "method": {"name": "r²SCAN", "program": "The DFT code and BoltzTraP2 26.3.1", "known_error": "In our tests on 28 metals, its plasma frequencies missed the measured ones by 13% in the median and were mostly too high, most of all in the magnets Fe and FeSn, at 1.7 and 2.6 times the measured."}, "notes": ["BoltzTraP2 interpolated the bands from 198 irreducible k-points. The sums over the Fermi surface are at 300 K, without spin–orbit coupling. The plasma frequency is Drude's, unscreened. All electrons are taken to have one mean free path λ, which isn't calculated. Correlations that make electrons heavier are left out."], "structure": {"cell": {"a": 4.136, "c": 26.535}, "sites": [["Y", "3a", 0, 0, 0], ["Pd", "3b", 0, 0, 0.5], ["Cu", "6c", 0, 0, 0.2395], ["Ga", "6c", 0, 0, 0.1247], ["Ga", "6c", 0, 0, 0.4005]], "relaxed_in": "r²SCAN", "starting_structure": "a calculated one from the Alexandria database"}, "values": {"plasma_frequency_eV": 5.26, "rms_fermi_velocity_1e5_m_per_s": 7.19, "resistivity_times_mean_free_path_1e-16_ohm_m2": 13.3, "lowest_plasma_frequency_eV": 3.55, "highest_plasma_frequency_eV": 5.94, "resistivity_times_mean_free_path_along_best_axis_1e-16_ohm_m2": 10.7, "resistivity_times_mean_free_path_along_worst_axis_1e-16_ohm_m2": 26.3}, "ground_state": {"method": "r²SCAN", "program": "dft", "energy_above_hull_meV_per_atom": 103, "magnetic_order": "none"}, "notes_on_the_results": {"notes": ["The plasma frequency is 5.94 eV in the ab plane and 3.55 along c, with a root mean square of 5.26. On their own k-mesh, these sums have 0.34 states per eV and atom at the Fermi level.", "The resistivity times λ is 10.7 × 10⁻¹⁶ Ω m² in the ab plane and 26.3 along c, with a harmonic mean of 13.3."]}, "run_times": {"this_property": ["r²SCAN single point with band energies (8 atoms, 432 k-points, bands at 80 k-points): 22 s on 4 vCPUs (Intel Xeon).", "r²SCAN single point with band energies, 2 runs (8 atoms, 432 k-points): 10 s (bands at 198 k-points) and 14 s (bands at 320 k-points) on 16 vCPUs (Intel Xeon).", "BoltzTraP2, band interpolation and Boltzmann transport, 2 runs (8 atoms, 6 bands): 9 s (80 irreducible k-points) and 9 s (198 irreducible k-points) on 4 vCPUs (AMD EPYC).", "Together these used 9.1 vCPU-minutes."]}}